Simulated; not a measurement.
{"formula": "Ag4TeSe5", "space_group": "I4/m", "property": "surface energy and work function", "of": {"face": "(1 0 1)", "terminations": ["Se, with Ag at 0.49 Å and Se at 0.94 Å beneath it as cut", "Ag, with Se at 0.44 Å, Ag at 0.90 Å and Se at 1.44 Å beneath it as cut"]}, "method": {"name": "r²SCAN on a slab", "program": "dft", "known_error": "In our r²SCAN tests, work functions were 0.2 eV too low on average and up to 0.7 (37 faces of 16 crystals), and five elements' mean surface energies within 21% of measurement; compounds' are untested."}, "notes": ["The surface stress is rough: in our test on one face of a metal, it went from 0.8 to 1.9 N/m with the mesh and the thickness.", "The cut breaks 17.2 Ag–Se (2.78 to 2.88 Å) and 2.2 Te–Se (2.78 Å) bonds per nm², for the two new faces together.", "The slab's two sides differ, so its energy and stress are their means, and any pair of numbers is in the order of the terminations.", "The slab is bare and stoichiometric. A learned potential (PET-OMat) chose its cut and starting positions, from which r²SCAN relaxed it, with its middle held. A reconstruction may have been missed, and no other thickness was tried.", "The values leave out spin–orbit coupling."], "caution": "Some of these results are doubtful; see the notes after them.", "structure": {"cell": {"a": 8.874, "c": 5.556}, "sites": [["Ag", "8h", 0.2031, 0.3951, 0], ["Te", "2a", 0, 0, 0], ["Se", "2b", 0, 0, 0.5], ["Se", "8h", 0.0896, 0.699, 0]], "relaxed_in": "r²SCAN", "starting_structure": "a calculated one from the Alexandria database", "slab": {"atoms": 30, "thickness_A": 14.1, "surface_cell": {"a": 6.86, "b": 6.86, "gamma": 80.6}}}, "values": {"mean_surface_energy_J_per_m2": 0.41, "work_function_eV": [5.23, 5.23], "mean_tensile_surface_stress_averaged_over_directions_N_per_m": 0.2, "outer_atoms_move_out_from_slab_middle_A": [{"Se": -0.12}, {"Ag": -1.36}]}, "ground_state": {"method": "r²SCAN", "program": "dft", "energy_above_hull_meV_per_atom": 17, "magnetic_order": "none"}, "notes_on_the_results": {"notes": ["Relaxing forms new Ag–Ag bonds of 2.88 Å.", "It moves Ag atoms by up to 1.9 Å, so the values are of a face that has rearranged, and may no longer end as it was cut.", "Another cut of this face, which the learned potential puts about as low or lower, wasn't calculated to the end or failed a check."]}, "run_times": {"this_property": ["The learned potential PET-OMat, first guess at the structure, which DFT may not use (10 atoms): 13 s on 4 vCPUs (AMD EPYC).", "The learned potential PET-OMat, screening and relaxations of candidate slabs, 3 runs (at most 112 atoms): from 78 s (1 face) to 9.8 min (14 faces) on 16 vCPUs, summing to 13 min.", "r²SCAN relaxation in a fixed cell, 4 runs (cell with vacuum): from 33 s (20 atoms, 49 k-points, 6 steps) to 9.9 min (60 atoms, 18 k-points, 20 steps) on 16 vCPUs (AMD EPYC), summing to 14 min.", "r²SCAN single point, 8 runs: from 31 s (20 atoms, 100 k-points, cell with vacuum) to 2.2 min (60 atoms, 32 k-points, cell with vacuum) on 16 vCPUs (AMD EPYC), summing to 8.9 min.", "Together these used 9.7 vCPU-hours.", "These runs were for 4 cuts of its faces together."]}}